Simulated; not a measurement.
{"material": "amorphous Sr₀.₆La₀.₄O₁.₂ on 4H-SiC", "family": "amorphous insulators on GaN and silicon carbide", "design": {"channel": "4H-SiC", "host": "Sr", "guest": "La", "share": 0.4, "nitrogen": 0}, "what": "one cell of amorphous Sr₀.₆La₀.₄O₁.₂", "formula": "La18Sr27O54", "method": "Quenched from the melt with the learned potential PET-MAD, which also gave the vibrations, and relaxed with its cell in r²SCAN (our DFT code). The gap with vibrations is from one snapshot, so its difference from the gap at rest is noisy. A gap is at Γ. It passes over one filled level for every 20 anions, and up to as many empty ones that are spread over fewer than ten atoms. The optical permittivity is from r²SCAN in VASP.", "check_against_measurements": {"summary": "Barriers for holes were compared with 18 photoemission values from three groups, mostly of simple oxides on GaN. A change of insulator within one group's values was 0.63 eV off, against 1.03 eV for predicting no change, but among the metal oxides alone it was hardly better than predicting no change. Barriers for electrons failed the same check (1.6 eV off, no better than no change), and oxynitrides, the interface's own dipole and the other properties are unchecked.", "properties": {"barrier for holes": {"bar": "missed, with an error in a change of 0.63 eV, where 0.5 was allowed and predicting no change gives 1.03", "least_change_taken_as_resolved": "0.65 eV"}}, "failed": {"barrier for electrons": "an error in a change of 1.63 eV, against a bar of 0.50 and 1.60 for predicting no change"}}, "known_limit": "Against 12 measured cases on GaN and SiC, ten of this method's conduction edges were within about 0.8 eV, as often high as low. MgO's was about 3 eV too low, and that of an oxide of Al and Ti 1.5 eV too high. So a change in the barrier for electrons between insulators was no better than predicting none.", "caveats": ["By our own rule, a cell is partly crystallised if its cations' strongest Bragg peak is over half a perfect crystal's. Glassy ones have 0.15 to 0.4 of it, and some lie between.", "The hybrid's gaps of these glasses can miss those of real films by about 2 eV either way. Silica's is 9.9 eV against a measured 8.9 (Afanas'ev and Stesmans, 2000), and MgO's barriers on GaN are 2.3 eV for holes and 0.1 for electrons, against a measured 1.2 and 2.8 (Supardan and colleagues, 2019)."], "quench_ps": 13.8, "partly_crystallised": false, "density_g_cm3": 4.713, "optical_permittivity_zz": 3.438, "gap_ev": {"r2scan": 2.689, "hse06": 3.606, "dielectric_dependent_pbe0": 4.667, "dielectric_dependent_pbe0_with_vibrations": 4.267}, "cations": {"La": {"anions_around": 5.444, "median_bond_angstrom": 2.407}, "Sr": {"anions_around": 4.926, "median_bond_angstrom": 2.503}}, "largest_force_left_ev_angstrom": 0.046, "structure_from_learned_potential": {"lattice_angstrom": [[12.614, 0.0, 0.0], [0.0, 12.614, 0.0], [0.0, 0.0, 12.614]], "sites_fractional": [["O", 0.6725, 0.8211, 0.3707], ["Sr", 0.4978, 0.6397, 0.683], ["O", 0.8719, 0.5318, 0.7969], ["O", 0.6843, 0.5805, 0.0531], ["Sr", 0.4873, 0.5497, 0.074], ["Sr", 0.2278, 0.481, 0.5714], ["O", 0.735, 0.3658, 0.1993], ["Sr", 0.8331, 0.1116, 0.6367], ["O", 0.5989, 0.4072, 0.4039], ["O", 0.8326, 0.2332, 0.9729], ["La", 0.4618, 0.3598, 0.5185], ["O", 0.0064, 0.1025, 0.5349], ["Sr", 0.4037, 0.1299, 0.0581], ["O", 0.5246, 0.1239, 0.2058], ["O", 0.8244, 0.9533, 0.4917], ["La", 0.0241, 0.5621, 0.4042], ["La", 0.3322, 0.8424, 0.1196], ["La", 0.9293, 0.0766, 0.3744], ["O", 0.3399, 0.454, 0.4217], ["La", 0.6616, 0.7824, 0.0975], ["O", 0.7508, 0.9484, 0.1144], ["O", 0.0299, 0.5075, 0.5909], ["Sr", 0.854, 0.611, 0.6047], ["La", 0.034, 0.2868, 0.5464], ["O", 0.4099, 0.2424, 0.3921], ["O", 0.6329, 0.9767, 0.705], ["Sr", 0.9745, 0.8889, 0.6101], ["O", 0.8158, 0.7851, 0.6717], ["O", 0.7635, 0.1283, 0.299], ["Sr", 0.264, 0.8639, 0.6738], ["Sr", 0.5371, 0.3115, 0.2412], ["O", 0.3811, 0.4951, 0.9172], ["La", 0.4837, 0.7972, 0.3604], ["O", 0.3665, 0.257, 0.9162], ["O", 0.1104, 0.7873, 0.7441], ["O", 0.6719, 0.5537, 0.639], ["Sr", 0.7456, 0.3898, 0.0043], ["O", 0.1425, 0.8444, 0.1203], ["O", 0.3174, 0.8782, 0.3114], ["Sr", 0.1369, 0.8195, 0.329], ["Sr", 0.3828, 0.0662, 0.3337], ["La", 0.0002, 0.6652, 0.8258], ["La", 0.8384, 0.1199, 0.1073], ["O", 0.3783, 0.9563, 0.9902], ["O", 0.6361, 0.7875, 0.9132], ["O", 0.2143, 0.0202, 0.7582], ["Sr", 0.9979, 0.3428, 0.2389], ["O", 0.4299, 0.236, 0.6748], ["La", 0.7374, 0.2874, 0.3931], ["Sr", 0.0397, 0.4133, 0.7795], ["O", 0.9795, 0.9224, 0.2853], ["O", 0.8189, 0.732, 0.1894], ["O", 0.927, 0.0053, 0.7655], ["Sr", 0.7065, 0.6099, 0.8556], ["O", 0.4033, 0.481, 0.6584], ["O", 0.52, 0.6343, 0.2727], ["O", 0.9817, 0.0346, 0.0135], ["Sr", 0.1182, 0.0475, 0.1474], ["La", 0.7778, 0.5515, 0.2222], ["O", 0.3262, 0.6622, 0.083], ["O", 0.9176, 0.2786, 0.703], ["O", 0.5286, 0.7404, 0.5328], ["La", 0.8529, 0.7964, 0.362], ["O", 0.8174, 0.603, 0.4057], ["O", 0.2692, 0.1533, 0.1983], ["Sr", 0.7481, 0.3812, 0.7026], ["O", 0.6879, 0.2361, 0.5691], ["La", 0.2471, 0.3831, 0.9999], ["Sr", 0.9402, 0.8571, 0.1001], ["O", 0.1626, 0.4141, 0.1564], ["Sr", 0.6266, 0.589, 0.4458], ["O", 0.1598, 0.6354, 0.3088], ["O", 0.1173, 0.3788, 0.399], ["Sr", 0.1067, 0.6012, 0.1239], ["Sr", 0.5469, 0.1106, 0.5936], ["O", 0.9091, 0.2871, 0.4094], ["La", 0.2598, 0.1941, 0.7653], ["O", 0.179, 0.3208, 0.6587], ["Sr", 0.0768, 0.9349, 0.8708], ["O", 0.9275, 0.787, 0.9229], ["O", 0.3866, 0.7701, 0.7736], ["O", 0.6335, 0.4198, 0.8551], ["O", 0.9846, 0.158, 0.2139], ["O", 0.5221, 0.866, 0.1851], ["Sr", 0.9709, 0.1709, 0.8664], ["La", 0.6375, 0.9999, 0.2736], ["Sr", 0.2868, 0.6545, 0.8927], ["La", 0.2641, 0.3216, 0.2953], ["O", 0.1347, 0.28, 0.889], ["La", 0.4641, 0.3759, 0.8065], ["Sr", 0.497, 0.9013, 0.8504], ["O", 0.003, 0.7459, 0.4648], ["O", 0.5325, 0.9866, 0.4401], ["O", 0.9542, 0.5279, 0.2236], ["Sr", 0.7869, 0.8933, 0.8319], ["La", 0.6718, 0.8652, 0.5635], ["O", 0.1204, 0.5564, 0.919], ["Sr", 0.3371, 0.5685, 0.2724], ["O", 0.3932, 0.4022, 0.1623]]}, "structure_after_r2scan": {"lattice_angstrom": [[12.76, -0.155, -0.009], [-0.155, 12.774, 0.012], [-0.009, 0.012, 12.388]], "sites_fractional": [["O", 0.6703, 0.8251, 0.3599], ["Sr", 0.5004, 0.6428, 0.6876], ["O", 0.8751, 0.5352, 0.7979], ["O", 0.6832, 0.5753, 0.0576], ["Sr", 0.4883, 0.5528, 0.0797], ["Sr", 0.2282, 0.484, 0.5672], ["O", 0.7286, 0.3655, 0.2031], ["Sr", 0.8347, 0.1136, 0.6366], ["O", 0.5989, 0.4027, 0.4074], ["O", 0.8385, 0.2315, 0.9765], ["La", 0.4575, 0.3588, 0.5197], ["O", 0.0085, 0.1079, 0.5352], ["Sr", 0.4008, 0.1283, 0.0534], ["O", 0.5225, 0.1264, 0.2037], ["O", 0.8253, 0.9565, 0.4897], ["La", 0.019, 0.5654, 0.4076], ["La", 0.3292, 0.8416, 0.1191], ["La", 0.9291, 0.0778, 0.3744], ["O", 0.3388, 0.4484, 0.4184], ["La", 0.6637, 0.7786, 0.1019], ["O", 0.752, 0.9439, 0.1076], ["O", 0.0302, 0.5113, 0.5934], ["Sr", 0.8488, 0.6162, 0.6077], ["La", 0.0321, 0.2907, 0.5464], ["O", 0.4057, 0.2397, 0.3931], ["O", 0.6298, 0.975, 0.7094], ["Sr", 0.9726, 0.8922, 0.6088], ["O", 0.8101, 0.7897, 0.6648], ["O", 0.7662, 0.1241, 0.2925], ["Sr", 0.2665, 0.8702, 0.6773], ["Sr", 0.5309, 0.3135, 0.2416], ["O", 0.3881, 0.4977, 0.9177], ["La", 0.4837, 0.7953, 0.3581], ["O", 0.3671, 0.2609, 0.9163], ["O", 0.108, 0.795, 0.7355], ["O", 0.6708, 0.5528, 0.6462], ["Sr", 0.7471, 0.3816, 0.0083], ["O", 0.1409, 0.8417, 0.122], ["O", 0.3166, 0.8779, 0.3152], ["Sr", 0.1349, 0.8183, 0.3275], ["Sr", 0.3846, 0.0659, 0.3328], ["La", 0.0069, 0.6662, 0.8222], ["La", 0.8464, 0.1116, 0.1057], ["O", 0.3748, 0.955, 0.9874], ["O", 0.6366, 0.7766, 0.914], ["O", 0.2139, 0.0261, 0.7566], ["Sr", 0.9985, 0.3437, 0.24], ["O", 0.4297, 0.2385, 0.6765], ["La", 0.7331, 0.2814, 0.3897], ["Sr", 0.0413, 0.4162, 0.7818], ["O", 0.9802, 0.9251, 0.2848], ["O", 0.8228, 0.7303, 0.1883], ["O", 0.9248, 0.0061, 0.7655], ["Sr", 0.7097, 0.6028, 0.8593], ["O", 0.404, 0.4842, 0.6573], ["O", 0.5123, 0.633, 0.2758], ["O", 0.9858, 0.0317, 0.0134], ["Sr", 0.1188, 0.045, 0.1517], ["La", 0.7795, 0.5491, 0.2229], ["O", 0.3251, 0.6621, 0.085], ["O", 0.9183, 0.2805, 0.706], ["O", 0.5327, 0.7389, 0.5316], ["La", 0.8505, 0.7981, 0.362], ["O", 0.8122, 0.6055, 0.4073], ["O", 0.2708, 0.1524, 0.1962], ["Sr", 0.7508, 0.3796, 0.7005], ["O", 0.6898, 0.2312, 0.573], ["La", 0.2524, 0.3835, 0.0015], ["Sr", 0.9426, 0.8539, 0.0973], ["O", 0.1649, 0.4183, 0.1578], ["Sr", 0.6223, 0.5846, 0.4473], ["O", 0.1579, 0.6357, 0.3135], ["O", 0.1165, 0.3809, 0.3996], ["Sr", 0.1063, 0.5982, 0.1233], ["Sr", 0.5461, 0.1112, 0.6002], ["O", 0.9032, 0.2905, 0.411], ["La", 0.2577, 0.1997, 0.7636], ["O", 0.1791, 0.3271, 0.6575], ["Sr", 0.0754, 0.9368, 0.8673], ["O", 0.9327, 0.788, 0.9158], ["O", 0.387, 0.7707, 0.7732], ["O", 0.6388, 0.4105, 0.8565], ["O", 0.9921, 0.1596, 0.2147], ["O", 0.52, 0.864, 0.179], ["Sr", 0.9744, 0.172, 0.8662], ["La", 0.6341, 0.001, 0.2671], ["Sr", 0.2922, 0.6506, 0.8929], ["La", 0.2616, 0.319, 0.296], ["O", 0.1365, 0.2815, 0.8899], ["La", 0.468, 0.3784, 0.807], ["Sr", 0.5024, 0.8958, 0.8561], ["O", 0.9988, 0.7461, 0.4638], ["O", 0.535, 0.9889, 0.4407], ["O", 0.9531, 0.5247, 0.2212], ["Sr", 0.7876, 0.8889, 0.8323], ["La", 0.6692, 0.8716, 0.5601], ["O", 0.1239, 0.5591, 0.9162], ["Sr", 0.329, 0.5662, 0.2709], ["O", 0.3898, 0.4035, 0.1619]]}, "run_times": ["r²SCAN and HSE06 on the channel's crystal in our DFT code (8 atoms): 8 s on 16 vCPUs (Intel Xeon).", "melt, quench and vibrations of the glass with PET-MAD, 6 runs (99 atoms): 1,492 to 2,119 s each on 4 vCPUs (AMD EPYC).", "r²SCAN relaxation of the glass in our DFT code, 6 runs (99 atoms): 334 to 785 s each on 16 vCPUs (AMD EPYC, Intel Xeon).", "levels of the glass in our DFT code, once with HSE06 and twice with dielectric-dependent PBE0, 6 runs (99 atoms): 349 to 978 s each on 16 vCPUs (AMD EPYC, Intel Xeon).", "melt and quench of the insulator on the channel with PET-MAD, 10 runs (268 atoms): 1,048 to 1,860 s each on 16 vCPUs (AMD EPYC).", "r²SCAN relaxation of the stack in our DFT code, 10 runs (364 atoms): 319 to 863 s each on 16 vCPUs (Intel Xeon)."]}